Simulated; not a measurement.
{"formula": "K2HgSnPo4", "space_group": "I-42m", "property": "relaxed structure and formation energy", "method": {"name": "r²SCAN+rVV10", "program": "our DFT code", "known_error": "On compounds with a large volume per atom in our tests, it missed measured formation enthalpies by 0.06 eV per atom and volumes by 1.7% on average."}, "notes": ["A learned potential took the relaxation's first steps, and DFT finished it. No distortion of lower symmetry was looked for, except any that an order of spins or orbitals brings, so the crystal may be unstable against one.", "The values with spin–orbit coupling rest on a further run, with no atom moved. All the others leave it out. In our tests on six compounds, our DFT code and VASP differed by 0.01 eV per atom on average in the coupling's effect on the formation energy. The states at the Fermi level that it has with the coupling are averaged over about 0.1 eV.", "The hull is built from a list of measured and predicted phases of these elements, in the same method. Most of those were relaxed by a learned potential and then loosely by DFT, which in a few left the potential's cell as it was.", "Without spin–orbit coupling, which lowers free atoms of Tl, Pb, Bi and Po, the cohesive energy is too high.", "The density takes Po's mass number as 209.", "Our list of phases has no other structure of this formula, so none was compared.", "Nearly all the compounds of Po from which the hull is built are copies of like elements' compounds, so a missing competing phase is likelier than usual.", "Polonium has no stable isotope, so this crystal is radioactive.", "Without spin–orbit coupling, the gap in r²SCAN+rVV10 of a compound of Pb, Bi or Po can be far wider than the real one, as it is in PbTe and Bi₂Te₃.", "With spin–orbit coupling a gap in r²SCAN+rVV10 is usually too narrow, so it needn't be nearer the real one than the gap without."], "caution": "Some of these results are doubtful; see the notes after them.", "values": {"formation_energy_eV_per_atom": -0.543, "energy_above_hull_meV_per_atom": 0, "cohesive_energy_eV_per_atom": 2.52, "band_gap_eV": 0.2, "gap_is_direct": false, "least_direct_gap_eV": 0.47, "density_g_per_cm3": 7.15, "volume_Å3_per_atom": 35.82, "magnetic_order": "none", "formation_energy_with_spin_orbit_eV_per_atom": -0.5, "band_gap_with_spin_orbit_eV": 0.0, "states_at_fermi_level_with_spin_orbit_per_eV_per_atom": 0.03, "dimensions_of_bonding": 3, "is_polar": false, "nearest_neighbours_Å": {"Sn–Po": 2.89, "Hg–Po": 2.98, "K–Po": 3.68}, "neighbours": {"K": "8 Po (4 at 3.68 and 4 at 3.75 Å) and 2 K at 3.72 Å", "Hg": "4 Po at 2.98 Å [tetrahedron, angles 99 to 115°]", "Sn": "4 Po at 2.89 Å [tetrahedron, angles 103 to 113°]", "Po": "1 Sn at 2.89 Å, 1 Hg at 2.98 Å (Sn–Po–Hg 79°) and 4 K (2 at 3.68 and 2 at 3.75 Å)"}, "shortest_distances_of_other_pairs_Å": {"Hg–Sn": 3.72}, "lowest_mixture_of_other_formulas": [{"formula": "K2SnPo3", "space_group": "Cmce", "share_of_atoms": 0.75, "formation_energy_eV_per_atom": -0.681, "structure_is_by_analogy": true}, {"formula": "HgPo", "space_group": "P3_121", "share_of_atoms": 0.25, "formation_energy_eV_per_atom": -0.047, "structure_is_by_analogy": true}], "energy_above_that_mixture_meV_per_atom": -20}, "structure": {"cell": {"a": 8.771, "c": 7.45}, "sites": [["K", "4c", 0, 0.5, 0], ["Hg", "2a", 0, 0, 0], ["Sn", "2b", 0, 0, 0.5], ["Po", "8i", 0.1826, 0.1826, 0.2602]], "relaxed_in": "r²SCAN+rVV10", "before_relaxation": {"source": "a guess, made by putting other elements into another crystal's structure, with its cell estimated from like compounds, by learned potentials and a fit to DFT's volumes", "space_group": "I-42m", "cell": {"a": 8.899, "c": 7.616}, "sites": [["K", "4c", 0, 0.5, 0], ["Hg", "2a", 0, 0, 0], ["Sn", "2b", 0, 0, 0.5], ["Po", "8i", 0.1779, 0.1779, 0.2591]]}}, "notes_on_the_results": {"notes": ["With a gap as narrow as this crystal's, r²SCAN+rVV10 can put the wrong valley lowest, as it does in Ge.", "The formation energy is relative to bcc K, solid Hg, grey Sn and simple cubic Po.", "The HgPo in the mixture lies 56 meV per atom below a measured form, which is in space group Fm-3m (COD 1523090).", "The relaxed crystal is itself among the listed phases, one built by analogy with a form of K₂HgSnTe₄.", "No moments survive from a start with parallel spins.", "The band gap is indirect, from Γ to the zone-boundary point k = (1, 0, 0). The least direct gap lies at the zone-boundary point k = (1, 0, 0). Here k is in the reciprocal axes of the conventional cell.", "With spin–orbit coupling it has no gap, as the valence and conduction bands overlap by at least 0.14 eV."]}, "run_times": {"relaxation_and_ground_state": ["The learned potential PET-MAD, first guess at the structure, which DFT may not use (8 atoms): 11 s on 4 vCPUs (AMD EPYC).", "Our DFT code, r²SCAN+rVV10 single point, 5 runs (8 atoms): from 17 s (45 k-points, light settings) to 64 s (32 k-points, spin-polarised) on 4 vCPUs (Intel Xeon), summing to 3.2 min.", "Our DFT code, r²SCAN+rVV10 relaxation (8 atoms, 4×4×4 k-mesh, 14 steps): 6.3 min on 4 vCPUs (Intel Xeon).", "Our DFT code, r²SCAN+rVV10 relaxation (8 atoms, 5×5×5 k-mesh, 8 steps): 2.6 min on 16 vCPUs (Intel Xeon).", "Our DFT code, r²SCAN+rVV10 single point with band energies, 2 runs (8 atoms, 5×5×5 k-mesh): 47 s (bands at 6 k-points) and 83 s (bands at 51 k-points) on 4 vCPUs (Intel Xeon).", "Our DFT code, r²SCAN+rVV10+SOC single point with band energies (8 atoms, 45 k-points, bands at 10 k-points): 48 s on 16 vCPUs (Intel Xeon).", "Our DFT code, r²SCAN+rVV10+SOC single point with density of states (8 atoms, 4×4×4 k-mesh, 8×8×8 k-mesh for the density of states): 3.2 min on 16 vCPUs (Intel Xeon).", "Together these used 2.6 vCPU-hours."]}}